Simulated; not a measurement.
{"formula": "LiTl3Pu2S6", "space_group": "C2/m", "property": "band gap", "method": {"name": "HSE06, without phonons or spin–orbit coupling", "program": "dft", "known_error": "We have no test on such magnets, and in our tests on four magnetic dioxides of actinides HSE06 missed the measured gap by 0.3 eV on average."}, "notes": ["Whether the gap is direct is judged in the zone of the magnetic cell, which is twice as large as the crystal's primitive cell and folds its bands.", "Spin–orbit coupling, which is left out, splits a partly filled f shell, and may change this gap markedly.", "The remaining notes are on the crystal's structure and ground state.", "A partly filled 5f shell has several states in r²SCAN, and a calculation can end in one that is up to 0.1 eV per atom above the lowest, with another gap and another ranking of the magnetic orders.", "r²SCAN puts the filled 5f levels of plutonium too high and the empty ones too low, so the real gap may be much wider than r²SCAN's.", "r²SCAN+rVV10 can choose the wrong magnetic order, or give one to a crystal that really has none."], "caution": "The crystal's structure or ground state is in some doubt; see the notes after the results.", "values": {"band_gap_eV": 1.22, "gap_type": "indirect", "least_direct_gap_eV": 1.31, "band_gap_with_spin_orbit_eV": null}, "structure": {"cell": {"a": 6.814, "b": 12.056, "c": 7.707, "beta": 107.36}, "sites": [["Li", "2a", 0, 0, 0], ["Tl", "2d", 0, 0.5, 0.5], ["Tl", "4h", 0, 0.1599, 0.5], ["Pu", "4g", 0, 0.3338, 0], ["S", "4i", 0.2764, 0, 0.808], ["S", "8j", 0.241, 0.1746, 0.203]], "relaxed_in": "r²SCAN+rVV10", "starting_structure": "a calculated one from the Alexandria database"}, "ground_state": {"method": "r²SCAN+rVV10", "program": "dft", "energy_above_hull_meV_per_atom": 18, "band_gap_eV": 0.47, "band_gap_with_spin_orbit_eV": 0.45, "magnetic_order": "antiferromagnetic", "kind_of_order_is_decided_in_this_method": false}, "notes_on_the_results": {"notes": ["HSE06 with spin–orbit coupling isn't set up here for magnets. The change that the coupling makes in r²SCAN+rVV10 would leave a gap of 1.19 eV, but what it does to this partly filled shell there needn't hold in HSE06.", "The remaining notes are on the crystal's structure and ground state.", "The ground state's moments on plutonium are the spins alone, without the orbital moments that spin–orbit coupling brings. The real moments on plutonium, and their order, may be quite different, or they may vanish.", "A run with spin–orbit coupling can settle in several states, so it was started both afresh and from the saved density of a run without the coupling. The start from the density gives the values with the coupling, since it ended 31 meV per Pu atom below the fresh start, which had a gap of 0.50 eV. These starts can't rule out a still lower state. Each run that read the density was on the DFT code, and its time includes a repeat of the run that saved it.", "The magnetic order is undecided, since the states that were compared may fill their orbitals differently."]}, "run_times": {"this_property": ["HSE06 single point with band energies, 2 runs (24 atoms, 12 k-points, bands at 6 k-points, spin-polarised): 11 to 20 min each on 32 vCPUs (Intel Xeon).", "PBEsol+U single point, 2 runs (24 atoms, 6 k-points, spin-polarised): 33 to 51 s each on 4 vCPUs (Intel Xeon).", "PBEsol+U single point (24 atoms, 6 k-points, spin-polarised): 95 s on 16 vCPUs (Intel Xeon).", "PBEsol+U search for the lowest filling of the orbitals (24 atoms, 6 k-points, spin-polarised, light settings): 7.6 min on 4 vCPUs (Intel Xeon).", "HSE06 single point with band energies, with its SCF unconverged (24 atoms, 12 k-points, bands at 6 k-points, spin-polarised): 3.1 min on 32 vCPUs (Intel Xeon).", "Together these used 20 vCPU-hours."]}}